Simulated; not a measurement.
{"formula": "GeSi2O6", "space_group": "C2/c", "property": "point defect", "of": {"defect": "Si on Ge's site"}, "method": {"name": "r²SCAN supercell at one k-point, searched from several starting structures in PBEsol, corrected for its size, and set against HSE06's band edges", "program": "VASP 6.6.1, with our DFT code for the band edges and the permittivity, and pydefect 0.10.1 for the correction"}, "notes": ["Charges from +2 to −2 were calculated, in a supercell of 72 atoms whose images lie 10.5 Å apart. There, at one mean-value k-point, away from Γ, VASP relaxed 13 defect structures with PBEsol, and then, with r²SCAN, the best at each charge that the defect held. A relaxation stops, often at its first step in the second functional, once it is predicted to gain under 4 meV more in the first or 8 meV in the second, and that gain is counted. One that runs out of steps may have up to 50 meV left. The size correction (after Kumagai and Oba) uses a static permittivity of 3.7 to 5.1 by axis.", "O₂ is taken as no richer than at 1000 K and 1 bar, and all else is at 0 K.", "An electron that might trap itself beside it wasn't sought. Only the nearest neighbours are listed, so longer bonds may be left out. HSE06 often makes so wide a gap too narrow, by a few tenths of an eV or, in the widest, by over 2 eV, so levels may lie further from one edge or both than is given, and one just inside the true gap may be missed. The edges' error also passes into the formation energies of charged states, and of those with a shallow or localised carrier.", "The remaining notes are on the crystal's structure and ground state.", "The gap in r²SCAN is typically 20 to 30% too narrow, by our tests."], "caution": "Some of these results are doubtful; see the notes after them.", "structure": {"cell": {"a": 10.458, "b": 10.718, "c": 5.202, "beta": 120.38}, "sites": [["Ge", "4e", 0, 0.2088, 0.25], ["Si", "8f", 0.2117, 0.4201, 0.2928], ["O", "8f", 0.1145, 0.1161, 0.5543], ["O", "8f", 0.1092, 0.297, 0.1539], ["O", "8f", 0.1745, 0.4807, 0.5319]], "relaxed_in": "r²SCAN", "starting_structure": "a calculated one from the Alexandria database"}, "values": {"host_band_gap_eV": 6.63, "stable_charges": [0], "transition_levels": [], "formation_energy_with_fermi_level_at_valence_band_top_eV": {"0": -0.36}, "formation_energy_with_fermi_level_in_mid_gap_eV": -0.36, "growth_for_these_energies": {"favours_the_defect": "most", "chemical_potentials_from_elements_at_0_K_eV": {"Si": -3.61, "Ge": 0.0}, "in_equilibrium_with": ["the phases into which the crystal would decompose, in its place", "solid GeO₂ from the Materials Project", "solid SiO₂ from the Materials Project"]}}, "ground_state": {"method": "r²SCAN", "program": "our DFT code", "energy_above_hull_meV_per_atom": 42, "magnetic_order": "none"}, "notes_on_the_results": {"notes": ["Its formation energy is below zero at every Fermi level, so either the crystal takes up this defect in bulk, or a competing phase that would limit it isn't listed.", "Aligned by the mean electrostatic potential, HSE06's valence-band top lies 0.87 eV below r²SCAN's, and its conduction-band bottom 0.35 eV above r²SCAN's, whose gap is 5.41 eV with the supercell's settings. Unless it is said below, a deep level stays put while those edges move, so its depth changes by that edge's shift.", "At a charge of 0, it has 4 O at 1.62 Å, where Ge had 4 O at 1.74 Å. At a charge of +1 the defect has the localised hole. It is shared by two O, which close from 2.63 to 2.40 Å and hold 61% and 25% of its orbital.", "These energies put the crystal 42 meV per atom above its competing phases of other formulas, so it is taken as level with them, which narrows the chemical potentials' range or fixes them.", "The following capture's numbers are only for information, and aren't settled, since the energy of one of its two charges isn't. At a charge of +1 the defect can capture an electron from the conduction-band bottom, which frees 5.90 eV. The atoms then move, by 2.5 amu^½ Å in mass-weighted distance, and give 1.37 eV to phonons, so the emission peaks at 4.54 eV. Of that relaxation, 0.36 eV is the correction for the cell's size, mostly for the ions' polarisation beyond it. The motion and its forces are only those within the cell. By the forces that set off that motion, the phonons' mean energy is 90 meV, and so the Huang–Rhys factor is 15. That makes the band 0.82 eV wide at half its height in the cold, and 0.85 eV at 300 K. The two states' parabolas cross 3.8 eV up, which is the classical barrier to capture without light. Any error in HSE06's gap passes into these energies.", "A hole traps itself beside it by 0.73 eV, and in the perfect crystal by 0.71 eV, so the defect hardly binds it, and the energy and levels at a charge of +1 aren't counted.", "These numbers aren't settled, and are only for information. With the Fermi level at the valence-band top, the formation energy came out at −1.09 eV at a charge of +1. A localised carrier's energy is from an orbital of the distorted cell without it, and moves with its band edge from r²SCAN to HSE06. Counted from the valence-band top, the runs put the level (+1/0) at 0.73 eV.", "The remaining notes are on the crystal's structure and ground state.", "The crystal's relaxation moved far from the starting structure."], "on_the_method": {"known_error": "This sort of defect wasn't checked systematically, but donors' levels deeper than 0.1 eV were 0.4 eV from measured ones on average, and anion vacancies' 0.6 eV; formation energies were 0.5 eV off for Schottky and Frenkel pairs, nearly all in halides, and a like calculation of neutral oxygen vacancies was 0.8 eV off."}}, "run_times": {"this_property": ["Our DFT code, r²SCAN single point (18 atoms, 45 k-points): 8 s on 4 vCPUs (Intel Xeon 6975P-C).", "Our DFT code, HSE06 single point (18 atoms, 24 k-points): 36 s on 16 vCPUs (AMD EPYC).", "Our DFT code, r²SCAN single point with band energies (18 atoms, 90 k-points, bands at 4 k-points): 16 s on 4 vCPUs (AMD EPYC).", "Our DFT code, r²SCAN DFPT Γ-point phonons, permittivity and Born charges with their ground state (18 atoms, 45 k-points, further k-points of its own for the field's response): 29 s on 16 vCPUs (AMD EPYC).", "pydefect, finite-size charge corrections, 17 runs: 2 to 4 s each on 4 vCPUs (Intel Xeon), summing to 40 s.", "Its runs, timed or not, include those on the perfect crystal, and any on an element, but not those behind its hull of competing phases."]}}